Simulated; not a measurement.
{"step": "dmap* → CH3CHCH2N(CH3)CH3* + O*", "abbreviations": {"dmap": "1-dimethylamino-2-propoxide, C5H12NO"}, "face": "Ni₂Al₃(10-11)", "about": "Part of a network of reactions for the thermal atomic layer deposition of Ni2Al3 on itself. The slab was cut from the crystal at rev-vdW-DF2's lattice (a = 4.023, c = 4.895 Å), and is 8.5 Å thick, with its lowest 56% of atoms held and Al outermost. In rev-vdW-DF2 it had the lowest surface energy of 27 endings of 9 low-index faces that aren't polar, each in its smallest cell, at chemical potentials midway between those of the film's equilibria with its two neighbouring solids. In rev-vdW-DF2's tests of this slab with Cl, CO and an adatom, a finer k-mesh than the energies' moved an energy of adsorption by up to 0.01 eV (0.9%), a wider cell (where the site was the same) by 0.01 eV (0.9%), and more held layers by 0.04 eV (2.9%), where the percentages are of those energies' mean size.", "method": "Plane-wave PAW DFT in our DFT code. rev-vdW-DF2 made the structures and vibrations, from starts that learned potentials proposed, and r²SCAN+rVV10, optB88-vdW and RPBE are single points on those structures. optB88-vdW is close kin to rev-vdW-DF2, so their agreement shows little, and RPBE has no dispersion, so it binds large fragments too weakly. A star marks what is adsorbed. Each fragment is alone in its cell on a clean face, where a film that grows is crowded and rough. Energies are electronic, with no zero-point energy unless they say so. The slab is Al60Ni30, with its lowest 50 atoms held, in a cell of 1.21 nm² by 27.5 Å, with a dipole correction. Its k-mesh is 2×2 shifted for structures and 3×3 for energies, which are extrapolated from a Gaussian smearing of 0.2 eV. Each energy had a search for lower electronic states. rev-vdW-DF2's also tested for a magnet, and the other methods have spin only where it found one. Wavenumbers are with the slab held still, so by the reduced mass the stretch of a bond to one of its atoms is too low, by up to about half where that atom is much the lighter. Reactants and products are each at their lowest found, and apart, from runs that aren't among those timed here. Atoms count as bonded within 1.22 times the sum of their covalent radii plus 0.1 Å, and hollows of different stacking aren't told apart.", "search": "The learned potential PET-MAD began 18 scans and 40 guesses with the bonds half made, and refined the lowest, which it also tried at 24 other places. Another learned potential climbed from 32 copies of the lowest tops. DFT tried 2 of the lowest paths, and a lower one may exist. Moves between sites and conformers are taken to be faster than the step. One calculator jumped between all these structures, which is the likely cause of any warning on its trajectory's energy.", "known_errors": ["Against 15 barriers of small molecules on Ru, Rh, Ir and NiAl, derived from measurements (three are those of functionals that match molecular beams, one of them RPBE), the mean absolute error was 0.41 eV (46% of the mean size) in rev-vdW-DF2, 0.50 (55%) in r²SCAN+rVV10, 0.35 (39%) in optB88-vdW and 0.16 (18%) in RPBE. On average rev-vdW-DF2 put the 7 from the gas 0.56 eV (77%) too low, the 5 splittings on the surface 0.29 eV (31%) too low and the 3 recombinations 0.28 eV (22%) too high. In rev-vdW-DF2, 29 differences between them of over 0.2 eV (0.87 on average) were 58% off, and 86% had the right sign. So rev-vdW-DF2 missed our pass mark (0.2 eV and 25%, with differences under 50% off and 85% right in sign). RPBE met it. Trends between faces are barely tested. No measured case had a halogen, a precursor or a large ligand, or was on Mo or a silicide.", "A random 162 steps were searched again on PET-MAD alone, about three times as hard and from another seed. In rev-vdW-DF2 its top was over 0.1 eV lower (about 14% of a typical barrier) in 24, and that much higher in 11. Only 10 of the lower ones were converged saddles that lead to the products, and those were at most 0.5 eV lower.", "As a test of the program alone, VASP made r²SCAN+rVV10 single points on the same structures for 1099 steps of smaller fragments without spin. Its barriers differed from our DFT code's by a mean 0.004 eV (0.6% of their mean size), and by at most 0.03."], "outcome": "The top is a saddle that was converged on DFT's forces, with a negative curvature along its mode. DFT relaxations from its two sides gave the structures before and after it. Those could stop at 0.05 eV/Å, so either may be a shelf and no true minimum.", "top_above_the_reactants_eV": {"rev-vdW-DF2": 1.25, "r²SCAN+rVV10": 1.27, "optB88-vdW": 1.22, "RPBE": 1.42, "range": "0.20 eV, 16% of their mean size (0.05 eV without RPBE)"}, "reaction_energy_eV": {"rev-vdW-DF2": -1.6, "r²SCAN+rVV10": -1.72, "optB88-vdW": -1.67, "RPBE": -1.5, "range": "0.22 eV, 14% of their mean size (0.12 eV without RPBE)", "signs": "agree"}, "rates": {"about": "By transition-state theory, at kT/h over the highest in free energy of the top and the two sides, with no tunnelling, diffusion or count of equivalent paths. Where two fragments meet, a constant is per site, and is to be multiplied by both coverages. The adsorbate's atoms vibrate harmonically on a rigid slab, with imaginary modes and those under 50 cm⁻¹ raised to that, which understates the entropy of what is loosely bound.", "°C": [200, 300, 400], "forward": {"rev-vdW-DF2_zero_point_change_to_the_top_eV": -0.12, "rev-vdW-DF2_prefactor_over_the_top_at_300_°C_per_s": "2.2e+13", "log10_rate_constant_per_s": {"rev-vdW-DF2": [1.2, 3.4, 4.9], "r²SCAN+rVV10": [1.0, 3.2, 4.8], "optB88-vdW": [1.6, 3.7, 5.2], "RPBE": [-0.6, 1.9, 3.7], "range": [2.2, 1.8, 1.5], "range_without_RPBE": [0.6, 0.5, 0.4]}}, "backward": {"rev-vdW-DF2_zero_point_change_to_the_top_eV": -0.06, "rev-vdW-DF2_prefactor_over_the_top_at_300_°C_per_s": "3.6e+13", "log10_rate_constant_per_s": {"rev-vdW-DF2": [-16.4, -11.1, -7.4], "r²SCAN+rVV10": [-17.8, -12.2, -8.3], "optB88-vdW": [-16.7, -11.3, -7.6], "RPBE": [-17.0, -11.6, -7.8], "range": [1.4, 1.1, 0.9], "range_without_RPBE": [1.4, 1.1, 0.9]}}}, "in_rev-vdW-DF2": {"apart": {"dmap*": "O to 2 Al; N to 1 Al", "CH3CHCH2N(CH3)CH3*": "C to 1 Al; N to 1 Al", "O*": "O to 3 Al"}, "along_the_path": {"before": {"eV_against_the_top_on_the_structures_mesh": -0.84, "parting_C5–O7_Å": 1.43, "bonded": "O to 2 Al; N to 1 Al"}, "top": {"eV_against_the_top_on_the_structures_mesh": 0.0, "parting_C5–O7_Å": 1.97, "bonded": "O to 3 Al; N to 1 Al"}, "after": {"eV_against_the_top_on_the_structures_mesh": -2.41, "parting_C5–O7_Å": 3.06, "bonded": "C to 1 Al; O to 3 Al; N to 1 Al"}}, "at_the_top": {"bonds_to_the_slab_Å": {"O7–Al(s)": [1.89, 1.92, 2.03], "N11–Al(s)": [2.23]}, "own_bonds_Å": {"C1–C5": 1.48, "C5–C8": 1.48, "C8–N11": 1.5, "N11–C12": 1.48, "N11–C16": 1.48}, "bader_charge_e": -1.56, "bader_charges_e": {"C1": 0.0, "C5": 0.09, "O7": -1.58, "C8": 0.29, "N11": -1.08, "C12": 0.28, "C16": 0.27}, "work_function_eV": {"clean": 3.87, "with_it": 2.85}, "moment_of_the_cell_μB": 0.43, "largest_move_of_a_slab_atom_Å": 0.49, "wavenumbers_cm-1": "422i 50 72 90 147 152 163 172 205 249 277 293 307 358 402 419 447 467 500 808 820 885 909 972 998 1003 1067 1076 1133 1145 1172 1213 1244 1294 1345 1373 1385 1399 1416 1417 1422 1425 1433 1441 1450 2809 2873 2893 2897 2904 2907 2967 2975 2977 3003 3020 3060", "structure_Å": "C1 0.00 0.00 3.02; H2 0.75 -0.65 2.53; H3 -1.00 -0.29 2.67; H4 0.04 -0.24 4.10; C5 0.28 1.44 2.79; H6 -0.55 2.13 2.97; O7 0.30 1.67 0.83; C8 1.65 1.93 3.04; H9 2.39 1.20 2.65; H10 1.83 2.03 4.13; N11 1.96 3.25 2.40; C12 1.05 4.30 2.93; H13 1.39 5.28 2.57; H14 0.03 4.14 2.57; H15 1.07 4.30 4.04; C16 3.34 3.61 2.80; H17 3.61 4.58 2.35; H18 4.04 2.84 2.44; H19 3.42 3.68 3.90; Al(s) -1.11 2.63 -0.07; Al(s) 1.71 2.99 0.21; Al(s) -0.02 0.10 -0.17"}}, "run_times": ["a search for a fragment's poses with the learned potential PET-MAD (109 atoms): 1,042 s on 16 vCPUs (AMD EPYC).", "a search for a step's saddles with the learned potential PET-MAD (109 atoms): 1,868 s on 16 vCPUs (Intel Xeon).", "rev-vdW-DF2 search for a saddle and its ends in our DFT code, with the learned potential PET-MAD choosing the steps (109 atoms): 1,160 s on 16 vCPUs (Intel Xeon).", "rev-vdW-DF2 relaxation of a slab in our DFT code (90 atoms): 31 s on 16 vCPUs (AMD EPYC).", "rev-vdW-DF2 single point on a slab in our DFT code, with a search for lower electronic states, 3 runs (90 to 109 atoms): 22 to 587 s each on 16 vCPUs (AMD EPYC, Intel Xeon).", "r²SCAN+rVV10 single point on a slab in our DFT code, with a search for lower electronic states (90 atoms): 209 s on 16 vCPUs (Intel Xeon).", "optB88-vdW single point on a slab in our DFT code, with a search for lower electronic states (90 atoms): 123 s on 16 vCPUs (Intel Xeon).", "RPBE single point on a slab in our DFT code, with a search for lower electronic states (90 atoms): 205 s on 16 vCPUs (Intel Xeon).", "searches for saddles and their ends with a learned potential, and not DFT (109 atoms): 35 s on one shared H100.", "r²SCAN+rVV10 single point on a slab in our DFT code, with a search for lower electronic states (109 atoms): 1,255 s on 32 vCPUs (AMD EPYC).", "optB88-vdW single point on a slab in our DFT code, with a search for lower electronic states (109 atoms): 129 s on 32 vCPUs (AMD EPYC).", "RPBE single point on a slab in our DFT code, with a search for lower electronic states (109 atoms): 213 s on 32 vCPUs (AMD EPYC).", "rev-vdW-DF2 force constants of an adsorbate by finite differences in our DFT code, 4 runs (109 atoms): 440 to 1,306 s each on 16 vCPUs (AMD EPYC, Intel Xeon)."]}